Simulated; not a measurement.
{"formula": "KNiScS3", "space_group": "P2_1/m", "property": "effective masses", "method": {"name": "r²SCAN without spin–orbit coupling or phonons, as the bare bands' conductivity masses, averaged over each edge's carriers at 300 K", "program": "The DFT code and BoltzTraP2 26.3.1", "known_error": "We have no test on magnets, whose masses depend strongly on the functional."}, "notes": ["A carrier's mass is the harmonic mean over directions.", "The distance to the next band is the least at one k-point, among the states within 0.1 eV of the edge.", "The masses are averaged over magnetic domains.", "The moments are held in their order, which a real crystal may have lost at 300 K. Another order, even of nearly the same energy, can halve or double a heavy mass.", "Values are capped at 50 mₑ. A heavier mass is only rough, and the interpolation's noise can make it far too light.", "The magnetic cell is 4 times as large as the crystal's primitive cell. That folds the bands, so the next band can be the same one, brought from another wavevector.", "The remaining notes are on the crystal's structure and ground state.", "r²SCAN's large moments can open a gap in a chalcogenide or pnictide of Fe, Co or Ni that is really a metal, as FeSe is, though a real gap may also be over twice as wide.", "r²SCAN can choose the wrong magnetic order, or give one to a crystal that really has none."], "caution": "Some of these results are doubtful; see the notes after them.", "values": {"electron_mass_mₑ": 2.7, "electron_masses_by_direction_mₑ": {"along [101]": 1.3, "along b": 3.0, "at 4° from [10−1]": "over 50"}, "electron_density_of_states_mass_mₑ": 4.7, "effective_density_of_conduction_states_at_300_K_per_cm3": 2.6e+20, "distance_to_the_next_conduction_band_of_its_spin_eV": 0.21, "hole_mass_mₑ": 1.8, "hole_masses_by_direction_mₑ": {"along b": 0.81, "along [101]": 2.4, "at 4° from [10−1]": "over 50"}, "hole_density_of_states_mass_mₑ": 3.6, "effective_density_of_valence_states_at_300_K_per_cm3": 1.7e+20, "distance_to_the_next_valence_band_of_its_spin_eV": 0.0}, "structure": {"cell": {"a": 8.522, "b": 3.763, "c": 9.05, "beta": 109.16}, "sites": [["K", "2e", 0.2016, 0.25, 0.2306], ["Ni", "2e", 0.0795, 0.25, 0.5964], ["Sc", "2e", 0.6654, 0.25, 0.1383], ["S", "2e", 0.124, 0.25, 0.8552], ["S", "2e", 0.5357, 0.25, 0.8439], ["S", "2e", 0.806, 0.25, 0.457]], "relaxed_in": "r²SCAN", "starting_structure": "a calculated one from the Alexandria database"}, "ground_state": {"method": "r²SCAN", "program": "dft", "energy_above_hull_meV_per_atom": 51, "magnetic_order": "antiferromagnetic"}, "notes_on_the_results": {"notes": ["Electrons: 1.31 mₑ along [101], 3.03 along b and 150 at 4° from [10−1], with a harmonic mean of 2.73. Their density-of-states mass, with all bands and valleys, is 4.74 mₑ. At the edge's own wavevector, the next band of its spin lies 0.35 eV higher. Among the states within 0.1 eV of the edge, that vertical distance falls to about 0.21 eV.", "Holes: 0.81 mₑ along b, 2.38 along [101] and 180 at 4° from [10−1], with a harmonic mean of 1.80. Their density-of-states mass, with all bands and valleys, is 3.61 mₑ. At the edge's own wavevector, the next band of its spin lies 0.15 eV lower. Among the states within 0.1 eV of the edge, that vertical distance falls to zero.", "The gap of these bands, 0.11 eV, is well under HSE06's, 1.39, but HSE06 can overstate the gaps of such compounds, so either may be the nearer.", "The real crystal may be a metal, without these band edges.", "The remaining notes are on the crystal's structure and ground state.", "In its magnetic order, a distortion shifts atoms by up to 0.05 Å, which is averaged out in the structure that is given."]}, "run_times": {"this_property": ["r²SCAN single point with band energies, 10 runs (48 atoms, 96 k-points, spin-polarised): from 2.9 min (bands at 1 k-point) to 13 min (bands at 134 k-points) on 16 vCPUs (Intel Xeon), summing to 84 min.", "BoltzTraP2, band interpolation and Boltzmann transport (48 atoms, 16 bands, 512 irreducible k-points): 5 s on 4 vCPUs (Intel Xeon).", "Together these used 22 vCPU-hours."]}}